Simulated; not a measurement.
{"formula": "La2RhZn16", "space_group": "R3m", "property": "orbital make-up of the electronic states", "method": {"name": "r²SCAN, with Löwdin's projections of the states", "program": "our DFT code", "known_error": "In our tests on 61 crystals, our DFT code and VASP agreed within 0.05 eV on a centre and 1 point on a share nine times in ten, but another choice of orbitals often changes a share by 10 to 60% of itself, and typically moves a centre by 0.1 eV, or by 0.3 for an early metal's d and 0.7 for a metal's p."}, "notes": ["Our DFT code projects the states on free atoms' orbitals, made orthogonal by Löwdin's method, and our own script averages over energy, so counts and shares are approximate.", "A shell's centre is the mean energy of the middle 80% of its filled states, over all its element's atoms, and its marks are the means around their 10% and 90% points. Its count includes its share of the bonds, so a formally empty shell has one too.", "In our tests against measurement (in arXiv:1505.05245 and arXiv:2007.11150), r²SCAN put the d states of Zn and Cd 1.6 to 3.2 eV too high.", "Energies are from the Fermi level, and states are counted down to −12 eV, or −17 for La 5d and Zn 3d. A shell may have gaps between its marks, so its centre is a mean and needn't be a level. Weight in a distant band can pull a mark far out, and the centre too.", "Densities of states are of both spins, and are converged to about 5%, except beside narrow peaks and in dips. Those at the Fermi level are averaged over about 0.1 eV, so beside a steep edge they take in its tail.", "The d shell of La is wide enough to take in part of the neighbours' states, so its weight in the filled states and at the Fermi level can be too high.", "The f shell of La is empty in the free atom, so its count is mixed in from other states, and its weight in the filled states and at the Fermi level depends much on the projection."], "caution": "Some of these results are doubtful; see the notes after them.", "values": {"filled_shells": {"La 5d": {"electrons_per_atom": 3.2, "centre_eV": -2.05, "lower_mark_eV": -6.5, "upper_mark_eV": -0.3}, "La 4f": {"electrons_per_atom": 0.2, "centre_eV": -1.58, "lower_mark_eV": -5.9, "upper_mark_eV": -0.2}, "Rh 4d": {"electrons_per_atom": 8.8, "centre_eV": -2.17, "lower_mark_eV": -4.4, "upper_mark_eV": -1.0}, "Zn 3d": {"electrons_per_atom": 10.0, "centre_eV": -7.58, "lower_mark_eV": -8.3, "upper_mark_eV": -7.0}}, "states_at_the_fermi_level_per_eV_per_atom": 0.42, "mean_states_per_eV_per_atom_in_ranges_from_the_fermi_level": {"−1.5 to 0 eV": 0.41, "−0.3 to 0 eV": 0.4, "0 to 0.3 eV": 0.35, "0 to 1.5 eV": 0.27}, "shares_at_the_fermi_level_percent": {"La 5d": 28, "Rh 4d": 7, "La 4f": 3, "Zn 3d": 2, "the rest": 60}, "states_at_the_fermi_level_per_eV_per_atom_of_its_element": {"La 5d": 1.11, "La 4f": 0.13, "Rh 4d": 0.57, "Zn 3d": 0.01}}, "structure": {"cell": {"a": 9.012, "c": 13.147}, "sites": [["La", "3a", 0, 0, 0], ["La", "3a", 0, 0, 0.3264], ["Rh", "3a", 0, 0, 0.5589], ["Zn", "3a", 0, 0, 0.7581], ["Zn", "9b", 0.1639, 0.8361, 0.4914], ["Zn", "9b", 0.1667, 0.8333, 0.1484], ["Zn", "9b", 0.1694, 0.8306, 0.8388], ["Zn", "18c", 0, 0.2827, 0.6574]], "relaxed_in": "r²SCAN", "starting_structure": "a calculated one from the Alexandria database"}, "ground_state": {"method": "r²SCAN", "program": "our DFT code", "energy_above_hull_meV_per_atom": 9, "magnetic_order": "none"}, "notes_on_the_results": {"notes": ["Within 1.5 eV of the Fermi level the density of states, per eV and atom and averaged over about 0.1 eV, is highest (0.52) at −1.10 eV. Within 1.5 eV of the Fermi level it is lowest (0.22) at +0.75 eV.", "The rest of the states lies in shells that aren't named, such as most elements' outer s, or in no orbital, as between the atoms. At the Fermi level it is so large that the named shells are a poor description. Most metals' empty p shells aren't projected on, so their neighbours' counts and shares take in part of that weight."]}, "run_times": {"this_property": ["Our DFT code, r²SCAN single point with density of states (19 atoms, 6×6×6 k-mesh, 10×10×10 k-mesh for the density of states): 78 s on 16 vCPUs (AMD EPYC)."]}}